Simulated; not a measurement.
{"formula": "YNiO3", "space_group": "P6_3cm", "property": "magnetic ground state among collinear orders", "method": {"name": "r²SCAN+U (U = 2.4 eV on Ni)", "program": "dft", "known_error": "On oxides and halides with a U in our tests, it told rightly whether a magnet has a net moment or is an antiferromagnet in 158 of 184, missed measured ordered moments by 0.3 μB on average, and gave an order to 10 of 11 that really have none. Its competing phases and elements may have used any of our builds. Put on one zero, their energies agreed within 0.13 meV per atom in nine of ten, but about one magnetic run in fifty ended in another state."}, "notes": ["The moments are spins alone, and a site's is that within a sphere whose radius is about 0.4 of its atom's shortest bond.", "A label such as O1 counts that element's sites, in the structure's order."], "caution": "Some of these results are doubtful; see the notes after them.", "values": {"magnetic_order": "antiferromagnetic", "kind_of_order_is_decided_in_this_method": false, "net_moment_μB_per_formula_unit": 0.0, "site_moments_μB": {"Ni": [1.13, -1.13], "O1": [0.12, -0.12], "O2": [0.05, -0.05], "O3": [0.06, -0.06], "O4": [0.06, -0.06]}, "list_of_orders": [{"order": "the ground state's order (spins opposed in none of the Ni–Ni pairs at 3.51 Å and all at 6.01 Å)", "energy_meV_per_magnetic_atom": -0.4}, {"order": "spins opposed in none of the Ni–Ni pairs at 3.51 Å and half at 6.01 Å", "energy_meV_per_magnetic_atom": -0.2}, {"order": "parallel spins", "energy_meV_per_magnetic_atom": 0}, {"order": "spins opposed in 1/3 of the Ni–Ni pairs at 3.51 Å and 1/3 at 6.01 Å", "energy_meV_per_magnetic_atom": 15.3}]}, "structure": {"cell": {"a": 6.099, "c": 11.31}, "sites": [["Y", "2a", 0, 0, 0], ["Y", "4b", "1/3", "2/3", 0.0426], ["Ni", "6c", 0.3348, 0, 0.275], ["O", "2a", 0, 0, 0.296], ["O", "4b", "1/3", "2/3", 0.258], ["O", "6c", 0.3078, 0, 0.113], ["O", "6c", 0.3576, 0, 0.4373]], "relaxed_in": "r²SCAN+U (U = 2.4 eV on Ni)", "starting_structure": "a calculated one from the Alexandria database"}, "ground_state": {"method": "r²SCAN+U", "program": "dft", "energy_above_hull_meV_per_atom": 126}, "notes_on_the_results": {"notes": ["By their coarse meshes of k-points, the list's energies can be several meV off.", "The crystal lies 126 meV per atom above another structure of this formula, one from the Materials Project in space group Pnma.", "The magnetic order is undecided, since the lowest states are too close to rank with confidence. One of them has a net moment of 1.0 μB per formula unit, and the values are for another. Spins are parallel out to 3.54 Å, and opposed in all of the Ni–Ni pairs at 6.01 Å and in none at 6.10 Å. The spins form alternating (001) layers, 5.7 Å apart.", "This is the lowest state found from 20 collinear starts. The list's distances and energies, per Ni, are from rougher runs with fewer k-points, on the structure relaxed from parallel spins. With the full k-points, and relaxed only where that promised a gain, this state lies 0.4 meV per Ni below parallel spins. Relaxing this order promised next to no gain, so its structure is the one to which the parallel start relaxed. The list leaves out further states, from +15.4 up.", "The electrons with a U may settle in several states, and this is the lowest that a search found in this cell.", "The crystal comes out as a metal with its U, which suits insulators: a U favours moments, and an order of charges or orbitals that would open a gap can be missed."]}}